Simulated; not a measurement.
{"formula": "TmNiO3", "space_group": "P2_1/c", "property": "a calculation that gave no result", "of": {"calculation": "a fit to the energies of spin orders", "settings": {"transition": "Curie"}}, "method": {"name": "a fit to the energies of spin orders, for the crystal as relaxed in r²SCAN+U (U = 2.4 eV on Ni)", "program": "Our DFT code for the ground state"}, "notes": ["The remaining notes are on the crystal's structure and ground state.", "Tm is calculated as trivalent, with its 4f electrons held in the core, so their moment and levels are left out. Its PAW file is pslibrary's, regenerated with an added f projector that was set by agreement with VASP.", "Tm's empty 4f level may really lie below the conduction band, and narrow the gap.", "In our tests on oxides of divalent Mn or Ni, the gap in r²SCAN with a U was mostly too narrow, by up to 1.8 eV.", "r²SCAN+U can choose the wrong magnetic order, or give one to a crystal that really has none."], "caution": "Some of these results are doubtful; see the notes after them.", "structure": {"cell": {"a": 5.103, "b": 5.487, "c": 8.922, "beta": 124.69}, "sites": [["Tm", "4e", 0.2271, 0.0784, 0.7494], ["Ni", "2a", 0, 0, 0], ["Ni", "2d", 0.5, 0, 0.5], ["O", "4e", 0.144, 0.1872, 0.4468], ["O", "4e", 0.2611, 0.7031, 0.4432], ["O", "4e", 0.3673, 0.0357, 0.2565]], "relaxed_in": "r²SCAN+U (U = 2.4 eV on Ni)", "starting_structure": "a measured one from the Crystallography Open Database"}, "ground_state": {"method": "r²SCAN+U", "program": "our DFT code", "energy_above_hull_meV_per_atom": 0, "magnetic_order_without_4f_moments": "ferromagnetic"}, "notes_on_the_results": {"notes": ["Those differ slightly, which adds to the error of any difference between the runs, and can by itself fail a check.", "The calculation in r²SCAN+U (U = 2.4 eV on Ni) gave no ordering temperature. The couplings were to be fitted to the energies of collinear orders. 13 runs were made, in cells of up to 40 atoms, of which 10 are left out, for moments that changed their sizes or directions. The k-meshes have 48 to 96 points. That leaves too few to fix the couplings, so there are no values. Spins that turn over or change size with their order don't follow a Heisenberg model."]}, "run_times": {"this_calculation": ["Our DFT code, r²SCAN+U single point, 11 runs (spin-polarised): from 11 s (20 atoms, 96 k-points) to 62 s (40 atoms, 48 k-points) on 16 vCPUs, summing to 7.3 min.", "Our DFT code, r²SCAN+U single point, 2 runs (spin-polarised): 33 s (20 atoms, 96 k-points) and 86 s (40 atoms, 48 k-points) on 16 vCPUs (AMD EPYC).", "Together these used 2.5 vCPU-hours."]}}